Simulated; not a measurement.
{"formula": "Rb3NaAu2As2", "space_group": "Pm", "property": "Bader charges", "method": {"name": "r²SCAN+rVV10, with Bader's analysis of the density", "program": "our DFT code", "known_error": "In our tests on over 100 crystals, our DFT code's and VASP's mean charges of an element differed by 0.01 e in the median, and by about 0.3 e at most, in perchlorates, where our DFT code's match a calculation with all the electrons."}, "notes": ["A Bader charge is not an oxidation state: in a salt it's usually smaller, and in an alloy it also counts how the atoms share the space.", "Our own script averages the atoms' charges, and gives any maximum of the density on a bond between two like atoms of a non-metal or metalloid to those atoms.", "The values leave out spin–orbit coupling."], "caution": "The crystal's structure or ground state is in some doubt; see the notes after the results.", "values": {"mean_charges_e": {"Rb": 0.73, "Na": 0.82, "Au": -0.55, "As": -0.96}, "mean_basin_volumes_Å3": {"Rb": 28.0, "Na": 12.6, "Au": 32.0, "As": 39.3}}, "structure": {"cell": {"a": 6.213, "b": 6.169, "c": 6.465, "beta": 105.22}, "sites": [["Rb", "1a", 0, 0, 0], ["Rb", "1a", 0.3586, 0, 0.6702], ["Rb", "1b", 0.0735, 0.5, 0.3434], ["Na", "1b", 0.6939, 0.5, 0.6483], ["Au", "2c", 0.5414, 0.2478, 0.1885], ["As", "1a", 0.7923, 0, 0.4506], ["As", "1b", 0.3265, 0.5, 0.9071]], "relaxed_in": "r²SCAN+rVV10", "starting_structure": "a calculated one from the Open Quantum Materials Database"}, "ground_state": {"method": "r²SCAN+rVV10", "program": "our DFT code", "energy_above_hull_meV_per_atom": 33, "magnetic_order": "none"}, "notes_on_the_results": {"notes": ["The remaining notes are on the crystal's structure and ground state.", "At its size, the gap in r²SCAN+rVV10 is typically 20 to 40% too narrow, by our tests, and can be under half the real one."]}, "run_times": {"this_property": ["Our DFT code, r²SCAN+rVV10 single point with Bader charges (8 atoms, 150 k-points): 55 s on 4 vCPUs (Intel Xeon)."]}}